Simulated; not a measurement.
{"formula": "KV4O10", "space_group": "Cm", "property": "band gap", "method": {"name": "HSE06, without phonons or spin–orbit coupling", "program": "dft", "known_error": "In our tests HSE06 left no gap in two magnets that are measured to have one of about 1 eV or more."}, "notes": ["The calculation keeps the crystal's symmetry, so it could miss a gap that needs orbitals or charges to order, or atoms to pair.", "The remaining notes are on the crystal's structure and ground state.", "r²SCAN+U can choose the wrong magnetic order, or give one to a crystal that really has none.", "A U can give moments to a compound with one d electron that really has none, as it does the metal SrVO₃, and VO₂, whose ions really pair."], "caution": "Some of these results are doubtful; see the notes after them.", "values": {"band_gap_eV": 0.0, "sizes_of_the_largest_moments_within_atomic_spheres_μB": {"V": 0.38}}, "structure": {"cell": {"a": 11.527, "b": 3.654, "c": 9.676, "beta": 91.74}, "sites": [["K", "2a", 0, 0, 0], ["V", "2a", 0.1723, 0, 0.3634], ["V", "2a", 0.3466, 0, 0.6793], ["V", "2a", 0.4685, 0, 0.3671], ["V", "2a", 0.6419, 0, 0.682], ["O", "2a", 0.0037, 0, 0.397], ["O", "2a", 0.1702, 0, 0.6391], ["O", "2a", 0.1804, 0, 0.2006], ["O", "2a", 0.3236, 0, 0.4255], ["O", "2a", 0.3677, 0, 0.8433], ["O", "2a", 0.4535, 0, 0.2023], ["O", "2a", 0.4891, 0, 0.617], ["O", "2a", 0.6257, 0, 0.8452], ["O", "2a", 0.644, 0, 0.4078], ["O", "2a", 0.81, 0, 0.6511]], "relaxed_in": "r²SCAN+U (U = 1 eV on V)", "starting_structure": "a calculated one from the Alexandria database"}, "ground_state": {"method": "r²SCAN+U", "program": "dft", "energy_above_hull_meV_per_atom": 7, "band_gap_eV": 0.0, "magnetic_order": "antiferromagnetic", "kind_of_order_is_decided_in_this_method": false}, "notes_on_the_results": {"notes": ["Those differ slightly, which adds to the error of any difference between the runs, and can by itself fail a check.", "The remaining notes are on the crystal's structure and ground state.", "The magnetic order is undecided, since the lowest states are too close to rank with confidence.", "The ground state's Fermi level lies about 0.4 eV above a gap of about 1.8 eV, with 2 electrons between them for every 30 atoms, and about 0.4 eV below a gap of about 0.4 eV, with 2 holes between them for every 30 atoms.", "The crystal comes out as a metal with its U, which suits insulators: a U favours moments, and an order of charges or orbitals that would open a gap can be missed."]}, "run_times": {"this_property": ["HSE06 single point with band energies, 2 runs (30 atoms, 48 k-points, bands at 6 k-points, spin-polarised): 2.8 to 4.2 min each on 32 vCPUs (Intel Xeon).", "PBEsol+U single point (30 atoms, 6 k-points, spin-polarised): 59 s on 4 vCPUs (Intel Xeon).", "PBEsol+U search for the lowest filling of the orbitals (30 atoms, 6 k-points, spin-polarised, light settings): 3.4 min on 4 vCPUs (Intel Xeon).", "PBEsol+U single point (30 atoms, 6 k-points, spin-polarised): 59 s on 4 vCPUs (Intel Xeon).", "Together these used 4.1 vCPU-hours."]}}